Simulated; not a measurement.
{"property": "capture of carriers at a defect's level", "host": "wurtzite GaN", "formula": "GaN", "space_group": "P6_3mc", "defect": "Mn on a site of Ga next to Sc on a site of Ga", "symbol": "Mn_Ga–Sc_Ga", "level": "(+2/+1)", "series": ["Capture at the levels of Mn_Ga–Sc_Ga in wurtzite GaN", "Capture at the (+2/+1) level of Mn_Ga in wurtzite GaN, alone and with a neighbouring defect", "Capture at the (+2/+1) level of Sc_Ga in wurtzite GaN, alone and with a neighbouring defect"], "method": "Every value is calculated by DFT, and not measured, in our plane-wave PAW DFT code. Each is under its method's name: the screened hybrid HSE06; DD-r²SCAN, which is r²SCAN with a share of 1/ε∞ = 0.184 of unscreened exact exchange; the middle-range hybrid HISS; or plain r²SCAN, whose gap is too narrow. The cell has 156 sites, on r²SCAN's lattice, with one mean-value k-point and smooth cutoffs centred on 480 eV (HSE06 and HISS) and 510 eV (DD-r²SCAN and r²SCAN). Each charge's start came from a search of many sites, shapes and spins in r²SCAN and HSE06, on an earlier build. HSE06 relaxed those starts. To find two states that a downhill path joins, one charge's structure is then given the other charge and relaxed. Each method relaxed both states at those spins, and followed each along the line through the minima, with closed shells kept unpolarised. Lower electronic states were searched for at both minima's structures, and not at the other points. The points take a looser SCF tolerance than the default, which moved a test's energy by under 0.2 meV. Where the carrier leaves its orbital on the defect, the difference of the two curves is extended as a straight line. Levels have Kumagai and Oba's correction (Phys. Rev. B 89, 195205), and count from that method's own band edges. The ions beyond the cell are added, as a second vibration that a point charge displaces, to the relaxation energies, Huang–Rhys factors, light, barriers and cross-sections. Cross-sections follow Alkauskas, Yan and Van de Walle (Phys. Rev. B 90, 075202), on each method's anharmonic curves. All take HSE06's electron–phonon coupling with the bands within 26 meV of the edge, uncorrected for the cell's charge, and a point charge's Sommerfeld factor at HSE06's harmonic mean mass. That analysis is by our own code. There is no spin–orbit coupling, dispersion term, vibrational entropy or narrowing of the gap by vibrations.", "lab_check": {"result": "This kind missed most of the marks that were set before it was compared with measurements. Only its levels passed. The figures are HSE06's, mostly for Si, Ge and GaN, and no gate oxide or silicon nitride was checked.", "levels": "Passed in HSE06 and DD-r²SCAN, and missed in the other two. 55 of 57 were found, and missed by 0.13 eV on average (10% of the gap), and by up to 0.67. DD-r²SCAN's missed by 0.13, HISS's by 0.18 and r²SCAN's by 0.28. Differences within a host missed by 0.14 eV, which is 90% of their mean size, though those over 0.2 eV had the right sign in 93% of pairs. The only three in oxides (Ga₂O₃ and ZnO) were all about 0.4 eV too shallow (34 to 71% of their depth). HSE06's gaps of GaN and AlN are 8% too narrow, and the other hybrids' 5 to 16% too wide. Oxides' gaps may be further off.", "relaxation_energies": "Missed. 20 were too large by 0.17 eV on average (53% of the measured mean), as an offset and not a factor, and the other hybrids' were larger still. In GaN about 0.07 eV of that comes from how the measured ones are defined. Changes within a host were good to 28%, and those over 0.1 eV had the right sign in 96% of pairs. Ten phonon energies were 37% too low, largely as they leave out the ions beyond the cell.", "light": "Missed. All 16 energies were too low, by 0.45 eV on average (17%; DD-r²SCAN's missed by 12% and HISS's by 11%) and by up to 1.3 in ZnO, though changes over 0.2 eV within a host all had the right sign. Ten widths in GaN were within 11% on average, but their order was unreliable.", "cross_sections": "Missed badly. 30 of 44 got a value. The 16 that release under three times their relaxation energy were off by a median factor of 10, and by up to 10⁵. The other 14 were off by a median factor of about 6,000, and by up to 10¹⁰ or more, nearly all too low, as were all 7 at attractive centres.", "barriers": "Missed. The cross-sections' own had a value for only 11, which missed by 0.02 eV on average, or as much as their size. Of the 16 classical barriers on the curves, 8 were under 0.1 eV, and the rest were 0.12 to 2.3 eV. So a high barrier or a small cross-section here doesn't show that the real capture is slow."}, "known_error": "A random sample, of 69 levels of 25 defects, was repeated in HSE06 in a cell about twice as large, at one k-point. In gaps over 2 eV the levels moved by 0.3% of the gap on average, the relaxation energies by 1.5% of their mean and the barriers by 5% of theirs. In narrower gaps those were 1.3%, 7% and 27%, the last mostly in a few cases. Cross-sections typically moved under twofold, but at worst by over 10⁵ (in Ge). By the later, fuller set of those repeats, about one in nine distances between the minima, and one in seven Huang–Rhys factors, moved by 10% or more. Searching 26 crossings in all coordinates changed their barriers by about 20% of their mean, and lowered 5 by over 0.1 eV. In a small cell, VASP's HSE06 repeated 172 sums of the two relaxation energies to 0.3% of their mean in the wider gaps, and to 0.5% in the narrower. In one more it ended in another electronic state, and was 55% higher. A barrier that rests on an extended curve is rough. Searching 61 defects again, with three times the random moves, found a lower state at 7 of their 183 stable charges (4%).", "definitions": "Q is the mass-weighted distance along the straight line from the higher charge's minimum (x = 0) to the lower's (x = 1). A charge's relaxation energy is its energy at the other's structure above its own minimum. Its phonon energy is from the cell's curvature along Q about that minimum, and its Huang–Rhys factor counts the phonons in its relaxation. A barrier on the curves is the least classical energy at which the two states meet, with the carrier at its band's edge. Tunnelling or a crossing off the line can make a real activation energy far lower, and a repulsive centre's field adds to it. Marcus's is (released − λ)²/4λ, for the mean relaxation energy λ, where the two are within twofold. A capture is inverted if it releases more than the final charge's relaxation energy. Light's energies are vertical ones, between the level and that band's edge. They're given where they lie in the gap and both charges keep the carrier on the defect, and don't show that it glows. A width is at half height, for a Gaussian. It takes one vibration along the line for all those in the cell, and so is narrower than they would give wherever soft and stiff ones both take part. A cross-section is for direct capture by many phonons alone, into one final structure, and is the coefficient over √(3kT/m), with the density-of-states mass. It leaves out capture through excited or hydrogen-like states, other vibrations, Auger capture and light, so a real one can be far larger. The carrier is taken to be in its band, though many oxides trap holes by themselves. A host's atom between the sites, with an empty site beside it, has sometimes just swung aside by about 1 Å, with its bonds whole. A small v is a vacancy.", "band_gap_eV": {"HSE06": 3.21, "DD-r²SCAN": 3.69, "HISS": 4.06, "r²SCAN": 2.36}, "level_above_valence_band_eV": {"HSE06": 0.46, "DD-r²SCAN": 0.59, "HISS": 0.43, "r²SCAN": 0.39}, "distance_between_the_minima_u½Å": {"HSE06": 1.31, "DD-r²SCAN": 1.32, "HISS": 1.39, "r²SCAN": 1.22}, "longest_move_of_an_atom_Å": {"HSE06": 0.15, "DD-r²SCAN": 0.15, "HISS": 0.16, "r²SCAN": 0.14}, "part_of_each_relaxation_energy_from_ions_beyond_the_cell_eV": 0.14, "states": [{"charge": 2, "net_spin_μB": 2, "structure_in_HSE06": "One Mn lies on a 4-fold site of Ga, with 4 N at 1.77 to 1.81 Å. One Sc lies on a 4-fold site of Ga, with 4 N at 2.04 to 2.14 Å. Those two atoms are 3.18 Å apart.", "relaxation_energy_eV": {"HSE06": 0.64, "DD-r²SCAN": 0.62, "HISS": 0.65, "r²SCAN": 0.56}, "phonon_energy_meV": {"HSE06": 53, "DD-r²SCAN": 52, "HISS": 52, "r²SCAN": 51}, "Huang_Rhys_factor": {"HSE06": 11.0, "DD-r²SCAN": 11.0, "HISS": 11.0, "r²SCAN": 9.6}}, {"charge": 1, "net_spin_μB": 3, "structure_in_HSE06": "One Mn lies on a 4-fold site of Ga, with 4 N at 1.85 to 1.96 Å. One Sc lies on a 4-fold site of Ga, with 4 N at 2.04 to 2.12 Å. Those two atoms are 3.16 Å apart.", "relaxation_energy_eV": {"HSE06": 0.75, "DD-r²SCAN": 0.75, "HISS": 0.83, "r²SCAN": 0.63}, "phonon_energy_meV": {"HSE06": 52, "DD-r²SCAN": 52, "HISS": 52, "r²SCAN": 51}, "Huang_Rhys_factor": {"HSE06": 13.0, "DD-r²SCAN": 13.0, "HISS": 15.0, "r²SCAN": 11.0}}], "electron_capture": {"reaction": "Mn_Ga–Sc_Ga(+2) + e⁻ → Mn_Ga–Sc_Ga(+1)", "centre": "attractive", "energy_released_eV": {"HSE06": 2.76, "DD-r²SCAN": 3.1, "HISS": 3.63, "r²SCAN": 1.97}, "barrier_rests_on_an_extended_curve_in": "HSE06, DD-r²SCAN, HISS and r²SCAN", "barrier_on_the_curves_eV": {"HSE06": 1.41, "DD-r²SCAN": 1.76, "HISS": "over 2.5", "r²SCAN": 0.71}, "Marcus's_barrier_eV": {"HSE06": 1.52, "DD-r²SCAN": 2.13, "HISS": "over 2.5", "r²SCAN": 0.8}, "emitted_light_eV": {"HSE06": 2.0, "DD-r²SCAN": 2.35, "HISS": 2.8, "r²SCAN": 1.34}, "its_width_at_0_K_eV": {"HSE06": 0.52, "DD-r²SCAN": 0.53, "HISS": 0.56, "r²SCAN": 0.47}, "doubts_on_the_cross_section": "In HSE06 the capture releases over three times its relaxation energy, where one vibration gives far too little, and other routes usually take over. An attractive centre often captures much faster through its hydrogen-like states.", "direct_multiphonon_cross_section_at_300_K_cm²": {"HSE06": "under 1e-24", "DD-r²SCAN": "under 1e-24", "HISS": "under 1e-24", "r²SCAN": 3.7e-21}, "in_HSE06": {"coupling_eV_per_u½Å": 0.0044, "coupling_taken_at": "Mn_Ga–Sc_Ga(+1)", "Sommerfeld_factor_at_300_K": 15.0}}, "hole_capture": {"reaction": "Mn_Ga–Sc_Ga(+1) + h⁺ → Mn_Ga–Sc_Ga(+2)", "centre": "repulsive", "energy_released_eV": {"HSE06": 0.46, "DD-r²SCAN": 0.59, "HISS": 0.43, "r²SCAN": 0.39}, "barrier_on_the_curves_eV": {"HSE06": 0.02, "DD-r²SCAN": 0.0, "HISS": 0.02, "r²SCAN": 0.01}, "Marcus's_barrier_eV": {"HSE06": 0.02, "DD-r²SCAN": 0.0, "HISS": 0.03, "r²SCAN": 0.02}, "absorbed_light_that_frees_the_carrier_eV": {"HSE06": 1.21, "DD-r²SCAN": 1.34, "HISS": 1.26, "r²SCAN": 1.02}, "doubts_on_the_cross_section": "The coupling is that of one of several orbitals of nearly the same energy, so the carrier's own may differ.", "direct_multiphonon_cross_section_at_300_K_cm²": {"HSE06": 2.9e-17, "DD-r²SCAN": 5.5e-17, "HISS": 2.5e-17, "r²SCAN": 2.8e-17}, "its_range_among_the_hybrids_in_decades": 0.3, "in_HSE06": {"coupling_eV_per_u½Å": 0.041, "coupling_taken_at": "Mn_Ga–Sc_Ga(+2)", "Sommerfeld_factor_at_300_K": 0.0056, "coefficient_at_300_K_cm³_per_s": 3e-10, "cross_section_cm²": {"150 K": 6.7e-18, "450 K": 5.4e-17}, "its_activation_energy_near_300_K_eV": 0.04}}, "agreement_between_methods": {"the_level_lies": {"in the gap's lower half": "HSE06, DD-r²SCAN, HISS and r²SCAN"}, "the_lower_barrier_on_the_curves_is": {"the hole's": "HSE06, DD-r²SCAN, HISS and r²SCAN"}, "the_electron's_capture_is": {"inverted": "HSE06, DD-r²SCAN, HISS and r²SCAN"}, "the_hole's_capture_is": {"not inverted": "HSE06, DD-r²SCAN, HISS and r²SCAN"}, "range_of_λ_among_the_hybrids_as_percent_of_its_mean": 8}, "atoms_in_HSE06": {"orbital_that_takes_the_carrier": "By Löwdin's projections at x = 0.5 and one k-point, which can make like atoms differ, it has 39% on Mn1 (mostly d), 26% on N4 (mostly p), 9% on N1 (mostly p) and 5% on N2 (mostly p), and 2% on the half of the atoms that is furthest from the defect.", "bonds_and_near_distances_that_change_most_Å_from_+2_to_+1": ["N4–Mn1 1.812 → 1.964", "Ga3–N4 2.081 → 1.981", "Ga1–N4 2.064 → 1.969", "Ga2–N4 2.064 → 1.981", "N1–Mn1 1.775 → 1.849", "Ga4–N2 2.039 → 1.974"], "columns": "atom | place at x = 0, in Å from the defect's middle | move to x = 1, in Å | moments at x = 0 and 1, in μB | Bader charges likewise", "nearest_atoms": ["Mn1 | 0.00 -0.93 -1.29 | 0.01 0.00 -0.01 | 2.04 2.91 | 1.70 1.66", "Sc1 | 0.00 0.93 1.29 | 0.00 -0.02 -0.02 | 0.01 0.01 | 1.96 1.95", "N1 | 0.00 -1.05 0.48 | 0.01 -0.03 0.07 | -0.01 -0.02 | -1.50 -1.59", "N2 | 1.49 -1.77 -1.86 | 0.05 -0.06 0.01 | -0.04 -0.05 | -1.47 -1.54", "N3 | -1.49 -1.77 -1.86 | -0.04 -0.04 0.00 | -0.04 -0.06 | -1.47 -1.53", "N4 | 0.00 0.80 -1.80 | -0.02 0.14 -0.06 | -0.04 0.08 | -1.49 -1.68", "N5 | -1.68 1.91 0.68 | 0.00 0.00 -0.01 | 0.00 0.00 | -1.73 -1.73", "N6 | 1.68 1.91 0.68 | 0.00 0.00 -0.01 | 0.00 0.00 | -1.73 -1.73", "N7 | 0.00 0.94 3.34 | 0.00 -0.01 0.00 | 0.00 0.00 | -1.73 -1.73", "Ga1 | -1.67 1.88 -1.24 | 0.03 0.01 -0.03 | 0.01 0.01 | 1.68 1.69", "Ga2 | 1.67 1.89 -1.24 | -0.04 0.01 -0.03 | 0.01 0.01 | 1.68 1.68", "Ga3 | 0.00 0.93 -3.88 | -0.01 0.04 0.04 | 0.01 0.01 | 1.69 1.69", "Ga4 | 1.58 -3.71 -1.23 | 0.01 0.00 0.00 | 0.01 0.01 | 1.69 1.70"]}, "curves_in_HSE06": {"columns": "x | Q in u½Å | the cell's energy in eV above its own minimum, of Mn_Ga–Sc_Ga(+2) | of Mn_Ga–Sc_Ga(+1). Brackets mark a point that the curve leaves out, as one charge's electrons are changing their state there or before it, and a dash one that wasn't obtained.", "points": ["-1.86 | -2.43 | 2.630 | –", "-1.41 | -1.85 | 1.426 | –", "-0.97 | -1.27 | 0.625 | –", "-0.50 | -0.66 | 0.159 | (1.328)", "0.00 | 0.00 | 0.000 | 0.608", "0.25 | 0.33 | 0.035 | 0.336", "0.50 | 0.65 | 0.135 | 0.147", "0.75 | 0.98 | 0.291 | 0.036", "1.00 | 1.31 | 0.496 | 0.000", "1.49 | 1.95 | 1.011 | 0.131", "2.06 | 2.69 | (1.554) | 0.585", "2.66 | 3.48 | – | 1.383", "3.32 | 4.34 | – | 2.579"]}, "repeats": {"HSE06_in_72_sites_at_one_k_point": {"level_above_valence_band_eV": 0.35, "distance_u½Å": 1.28, "relaxation_energies_eV": [0.65, 0.75], "barriers_eV": {"hole": 0.04}, "sum_of_that_cell's_own_two_relaxation_energies_at_those_structures_eV": {"HSE06 in our DFT code": 1.034, "HSE06 in VASP 6.6.1, at 600 eV": 1.029, "the RPA on HSE06's orbitals, in our DFT code, for which one k-point is rough, above all in a narrow gap": 1.056}}, "HSE06_in_312_sites_at_one_k_point": {"level_above_valence_band_eV": 0.46, "distance_u½Å": 1.36, "relaxation_energies_eV": [0.63, 0.75], "barriers_eV": {"hole": 0.01}, "cross_sections_at_300_K_cm²": {"electron": "under 1e-24", "hole": 3.3e-17}}}, "host_crystal": {"primitive_cell_Å": ["3.1839 0.0000 0.0000", "-1.5920 2.7574 0.0000", "0.0000 0.0000 5.1846"], "supercell_matrix": [[3, -1, 1], [-2, -3, 2], [1, -2, -2]], "nearest_image_Å": 12.6, "means_over_directions_in_r²SCAN": {"optical_permittivity": 5.43, "static_permittivity": 9.95, "mean_longitudinal_optical_phonon_meV": 91}, "masses_of_one_band_and_valley_in_HSE06": {"electron": {"density_of_states": 0.2, "harmonic_mean": 0.2}, "hole": {"density_of_states": 1.4, "harmonic_mean": 0.51}}}, "run_times": ["HSE06 relaxation and search for lower electronic states in our DFT code, 3 runs (156 atoms): 32 to 44 s each on one H100.", "HSE06 in our DFT code: both charges' relaxations, the points of both curves, and the searches for lower electronic states, 3 runs (72 to 312 atoms): 132 to 887 s each on one H100.", "HSE06 relaxation of the perfect supercell, and band edges in the primitive cell, in our DFT code, 2 runs (156 to 312 atoms): 19 to 22 s each on one H200.", "HSE06 electron–phonon couplings with the band edges in our DFT code, 2 runs (156 to 312 atoms): 170 to 714 s each on one H100.", "DD-r²SCAN in our DFT code: both charges' relaxations, the points of both curves, and the searches for lower electronic states (156 atoms): 382 s on one H100.", "DD-r²SCAN relaxation of the perfect supercell, and band edges in the primitive cell, in our DFT code (156 atoms): 17 s on one H200.", "HISS in our DFT code: both charges' relaxations, the points of both curves, and the searches for lower electronic states (156 atoms): 351 s on one H100.", "HISS relaxation of the perfect supercell, and band edges in the primitive cell, in our DFT code (156 atoms): 28 s on one H200.", "r²SCAN in our DFT code: both charges' relaxations, the points of both curves, and the searches for lower electronic states (156 atoms): 1,211 s on 32 vCPUs (AMD EPYC 9755).", "r²SCAN relaxation of the perfect supercell, and band edges in the primitive cell, in our DFT code (156 atoms): 12 s on one H200.", "HSE06 relaxation of the perfect supercell, and band edges in the primitive cell, in our DFT code (72 atoms): 15 s on one H100.", "two points in the RPA on HSE06's orbitals in our DFT code, in the small cell, 2 runs (72 atoms): 165 to 171 s each on one H100."]}